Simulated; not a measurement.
{"subject": "Diffusion of one In adatom on bare CoSi₂(111), ending in a Si–Co–Si trilayer", "series": ["Adatoms on bare CoSi₂(111), ending in a Si–Co–Si trilayer, in which the adatom changes", "In adatoms on bare faces of compounds and semiconductors, in which the substrate changes"], "substrate": "The cell has Co₂₇Si₅₄ and one adatom, in 11.26 × 11.26 Å at 120°, and is 23.1 Å high. The slab was cut from the bulk crystal, with 3 Si–Co–Si trilayers. The lowest is held at the bulk's places. Its lattice constants are r²SCAN+rVV10's. The clean slab was relaxed in each semilocal method, also from one random shake, which found nothing lower by over 0.02 eV.", "method": {"r²SCAN+rVV10": "Plane-wave PAW in the DFT code, with a cutoff of 510 eV (the middle of a smooth one), 3 × 3 k-points centred on Γ, Gaussian smearing of 0.15 eV extrapolated to zero, and a dipole correction. Sites and saddles were run without spin, unless a test of each found a lower magnetic state. Each site and saddle is converged to 0.03 eV/Å on DFT's own forces, and each saddle's DFT curvature along its path is negative or nearly zero, unless a doubt says otherwise. Forces had an SCF tolerance of 1e-6 eV an atom, which is looser than the default. Each energy had the default, and the program's search for lower electronic states.", "rev-vdW-DF2": "Converged in the same way in the same cell, with a cutoff of 420 eV. Its points began at r²SCAN+rVV10's, and it had no search of its own for other sites or paths.", "RPBE": "Converged in the same way in the same cell, with a cutoff of 420 eV. r²SCAN+rVV10's points didn't give its barriers, so it had a search of its own, from those paths.", "search": "The learned potential PET-OMat-S v1.0.0, corrected to this case's 27 r²SCAN+rVV10 points, proposed the structures. From 7 unlike places it found 2 sites and traced 2 paths between sites. Exchange with the surface's atoms isn't covered. Every energy here is DFT's, but which sites a saddle joins, and the stability of each point in other directions, rest on that corrected potential.", "left_out": "The energies have no zero-point or thermal part, and no spin–orbit coupling. The cell is neutral, and the surface has no defects but those named."}, "known_errors": ["Against 87 measured barriers on flat faces, mostly of metals, r²SCAN+rVV10's median error is 26% (0.08 eV), more often too high than too low, which misses our mark of 20%. Between cases that share an adatom or a substrate and differ by over 0.1 eV, it has the right order in 169 of 186 pairs, with a mean error of 47% of the mean difference. The measurements have errors too, and those of different laboratories sometimes differ severalfold. Only 9 of them aren't on metals (Ge(001), Si(001), TiO2(110), graphene), and there the median error is 31% (0.09 eV), or 26% in PBEsol.", "Against 26 measured adsorption energies of metal atoms, nearly all on metals, r²SCAN+rVV10's median error is 26% (0.53 eV; always guessing the measured median gives 15%), and it binds too strongly in 21. That misses our mark of 10%.", "A harder search from other starts, begun on another potential, was made for 19 random cases of this sort (4 slower ones, on the less symmetric faces above all, had not ended, and may do worse). It changed 1 of 18 barriers by over 0.03 eV (+0.12 eV), and 3 more had a value in only one of the searches. Rearranged structures are only met by chance, and it met one over 0.1 eV below the usual search's lowest in 4 of those cases. In one its lowest site was 0.1 eV (3%) lower.", "Thicker or wider slabs of this sort weren't tried with an adatom."], "meanings": "An adsorption energy is from the clean slab and the free atom, and is negative where the atom binds. A barrier for hopping is the highest saddle on the lowest route that was found from the adatom's lowest site to a copy of it, less that site's energy. A structure counts as rearranged, and not as a site, if an atom of the slab has left its place, or if the adatom lies over 2 Å below where it would touch the slab from above (by covalent radii).", "doubts": ["Some of these results are doubtful; see the notes after them."], "energies_eV": {"barrier for hopping, in the easiest direction": {"r²SCAN+rVV10": 0.438, "rev-vdW-DF2": 0.358, "RPBE": 0.341}, "adsorption energy": {"r²SCAN+rVV10": -3.468, "rev-vdW-DF2": -3.117, "RPBE": -2.668}}, "agreement_between_methods": ["The barrier for hopping spans 0.097 eV among these 3 methods, or 26% of their mean size.", "The adsorption energy spans 0.800 eV among these 3 methods, or 26% of their mean size.", "They agree on the sign of each energy that more than one of them gives."], "rates_per_second": {"about": "At 25, 100, 250 and 400 °C, for crossing one copy of that saddle from the site that its barrier counts from, by transition-state theory with no tunnelling or recrossing. Every method takes r²SCAN+rVV10's prefactors, which treat the adatom alone, on a held slab, as a quantum harmonic oscillator. The prefactors haven't been checked against measurements, and an error of 0.1 eV in a barrier changes a rate 49-fold at 25 °C and 5.6-fold at 400 °C.", "hopping, in the easiest direction": {"prefactor": "2.8e12, 2.8e12, 2.8e12, 2.8e12 (from vibrations of 2.0, 2.2 and 2.2 THz at the site, and 1.5 and 2.3 THz across the saddle)", "r²SCAN+rVV10": "1.1e5, 3.4e6, 1.7e8, 1.5e9", "rev-vdW-DF2": "2.5e6, 4.1e7, 1.0e9, 5.9e9", "RPBE": "4.8e6, 7.0e7, 1.5e9, 7.8e9", "fastest_over_slowest": "44, 20, 8.6, 5.3"}}, "routes_in_r²SCAN+rVV10": {"barrier for hopping, in the easiest direction": "Routes of this height span the whole plane. On the corrected potential one of them has 2 moves, of 2.2 and 2.1 Å, and advances by (-1.9, -3.2) Å."}, "sites_and_saddles_in_r²SCAN+rVV10": {"lowest site": {"nearest_neighbours_A": "3 Si at 2.80, 1 Si at 3.16, 3 Co at 3.17", "height_over_the_clean_slab's_outermost_atom_A": 1.64, "most_displaced_atom_of_the_slab": "Si, by 0.08 Å", "adatom's_Bader_charge_e": 0.44, "adatom's_Hirshfeld_moment_muB": 0.0, "change_in_the_work_function_eV": -0.37, "atoms_around_the_adatom_A": "In 0.00 0.00 0.00; Si 0.00 -2.23 -1.69; Si -1.94 1.12 -1.69; Si 1.94 1.12 -1.69; Si 0.00 0.00 -3.16; Co -1.86 -1.07 -2.33; Co 1.86 -1.07 -2.33; Co 0.00 2.15 -2.33"}, "saddle of the hop": {"energy_over_the_lowest_site_eV": 0.438, "nearest_neighbours_A": "1 Co at 2.75, 2 Si at 2.89", "height_over_the_clean_slab's_outermost_atom_A": 1.93, "most_displaced_atom_of_the_slab": "Co, by 0.13 Å", "adatom's_Bader_charge_e": 0.47, "adatom's_Hirshfeld_moment_muB": 0.0, "change_in_the_work_function_eV": -0.34, "adatom's_rough_share_of_the_motion_along_the_path": 0.94, "atoms_around_the_adatom_A": "In 0.00 0.00 0.00; Co 0.00 0.29 -2.74; Si -1.91 -0.81 -2.01; Si 1.92 -0.81 -2.01; Si 0.00 2.47 -1.98; Si 0.00 -1.90 -3.41; Si -1.89 1.38 -3.41; Si 1.89 1.38 -3.41"}, "other site 1": {"energy_over_the_lowest_site_eV": 0.426, "nearest_neighbours_A": "1 Co at 2.72, 2 Si at 2.92, 1 Si at 2.99", "height_over_the_clean_slab's_outermost_atom_A": 1.89, "most_displaced_atom_of_the_slab": "Co, by 0.16 Å", "adatom's_Bader_charge_e": 0.47, "adatom's_Hirshfeld_moment_muB": 0.0, "change_in_the_work_function_eV": -0.34, "atoms_around_the_adatom_A": "In 0.00 0.00 0.00; Co 0.00 0.07 -2.72; Si 1.91 -1.03 -1.96; Si -1.91 -1.03 -1.96; Si 0.00 2.26 -1.95; Si 0.00 -2.12 -3.36; Si 1.89 1.16 -3.36; Si -1.90 1.16 -3.36"}}, "in_the_other_searches": {"RPBE": {"lowest site": {"nearest_neighbours_A": "3 Si at 3.01, 3 Co at 3.45, 1 Si at 3.61", "size_of_the_adatom's_moment_muB": 0.0}, "saddle of the easiest hop": {"nearest_neighbours_A": "1 Co at 3.01, 1 Si at 3.11, 1 Si at 3.19, 1 Si at 3.38", "size_of_the_adatom's_moment_muB": 0.0}}}, "clean_surface": {"work_function_eV": {"r²SCAN+rVV10": 5.36, "rev-vdW-DF2": 5.28, "RPBE": 5.04}}, "free_atom": {"moment_muB": {"r²SCAN+rVV10": 1.0, "rev-vdW-DF2": 1.0, "RPBE": 1.0}}, "notes_on_the_results": {"doubts": ["At the saddle of the hop the curvature along the estimated path is +0.13 eV/Å² in RPBE, so it may be a shallow dip beside a slightly higher saddle."]}, "run_times": ["r²SCAN+rVV10 relaxation of a clean slab (81 atoms): 831 s on 16 vCPUs (AMD EPYC).", "search for sites and paths on the learned potential PET-OMat-S v1.0.0 (82 atoms): 62 s on 8 vCPUs (AMD EPYC).", "r²SCAN+rVV10 single points that steer the search in the DFT code, 3 runs (82 atoms): 11 to 23 s each on one H100.", "search for sites and paths on the learned potential PET-OMat-S v1.0.0, corrected to the DFT points so far, 6 runs (82 atoms): 72 to 207 s each on 8 vCPUs (AMD EPYC, Intel Xeon).", "r²SCAN+rVV10 points that settle a minimum, and its search for lower states, in the DFT code, 3 runs (82 atoms): 40 to 74 s each on one H100.", "r²SCAN+rVV10 points that settle a saddle, and its search for lower states, in the DFT code (82 atoms): 116 s on one H100.", "r²SCAN+rVV10 single point of a clean slab, with the search for lower states, in the DFT code (81 atoms): 349 s on 16 vCPUs (AMD EPYC).", "r²SCAN+rVV10 states of a free atom in the DFT code (1 atoms): 201 s on 8 vCPUs (AMD EPYC).", "r²SCAN+rVV10 single points for the adatom's vibrations in the DFT code, 2 runs (82 atoms): 26 to 29 s each on one H100.", "rev-vdW-DF2 relaxation of a clean slab, 2 runs (81 atoms): 42 to 301 s each on 16 vCPUs (AMD EPYC).", "rev-vdW-DF2 single point of a clean slab, with the search for lower states, in the DFT code (81 atoms): 312 s on 16 vCPUs (AMD EPYC).", "rev-vdW-DF2 states of a free atom in the DFT code (1 atoms): 131 s on 8 vCPUs (AMD EPYC).", "rev-vdW-DF2 points that settle a minimum, and its search for lower states, in the DFT code (82 atoms): 28 s on one H100.", "rev-vdW-DF2 points that settle a saddle, and its search for lower states, in the DFT code (82 atoms): 57 s on one H100.", "RPBE relaxation of a clean slab, 2 runs (81 atoms): 31 to 265 s each on 16 vCPUs (AMD EPYC, Intel Xeon).", "RPBE single point of a clean slab, with the search for lower states, in the DFT code (81 atoms): 216 s on 16 vCPUs (AMD EPYC).", "RPBE states of a free atom in the DFT code (1 atoms): 86 s on 8 vCPUs (AMD EPYC).", "RPBE points that settle a minimum, and its search for lower states, in the DFT code, 2 runs (82 atoms): 32 to 44 s each on one H100.", "RPBE points that settle a saddle, and its search for lower states, in the DFT code, 2 runs (82 atoms): 32 to 57 s each on one H100.", "RPBE single points that steer the search in the DFT code, 2 runs (82 atoms): 13 to 14 s each on one H100."]}